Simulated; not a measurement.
{"formula": "Cr4Ni15Ga", "space_group": "P4/mmm", "property": "magnetic ground state among collinear orders", "method": {"name": "r²SCAN", "program": "dft", "known_error": "On metals of V to Ni other than oxides and halides in our tests, it told rightly whether a magnet has a net moment or is an antiferromagnet in 82 of 96, made strong magnets' net moments 14% too large on average, and gave moments to 13 of 22 that have no magnetic order. Its competing phases and elements may have used any of our builds. Put on one zero, their energies agreed within 0.13 meV per atom in nine of ten, but about one magnetic run in fifty ended in another state."}, "notes": ["The moments are spins alone, and a site's is that within a sphere whose radius is about 0.4 of its atom's shortest bond.", "A label such as Cr1 counts that element's sites, in the structure's order.", "The polarisation is averaged over about 0.1 eV.", "Moments that are too large can reverse the polarisation's sign, as they do in iron.", "r²SCAN puts the magnetic metals Cr, Fe and Co too low in energy beside many of their compounds, so one that has been made can seem unstable, most of all where that element is among its competing phases.", "In our tests r²SCAN made most magnetic metals' net moments too large, a few by over half. A weak moment can be several times too large, and even a large one may not be real."], "caution": "Some of these results are doubtful; see the notes after them.", "structure": {"cell": {"a": 3.527, "c": 17.663}, "sites": [["Cr", "2g", 0, 0, 0.2], ["Cr", "2g", 0, 0, 0.4003], ["Ni", "1c", 0.5, 0.5, 0], ["Ni", "2e", 0, 0.5, 0.5], ["Ni", "2h", 0.5, 0.5, 0.1996], ["Ni", "2h", 0.5, 0.5, 0.4], ["Ni", "4i", 0, 0.5, 0.1006], ["Ni", "4i", 0, 0.5, 0.2996], ["Ga", "1a", 0, 0, 0]], "relaxed_in": "r²SCAN", "starting_structure": "a calculated one from the Alexandria database"}, "values": {"magnetic_order": "ferrimagnetic", "kind_of_order_is_decided_in_this_method": true, "net_moment_μB_per_formula_unit": 7.89, "magnetisation_T": 0.42, "site_moments_μB": {"Cr1": 2.46, "Cr2": 2.58, "Ni1": -0.28, "Ni2": -0.17, "Ni3": -0.15, "Ni4": -0.17, "Ni5": -0.25, "Ni6": -0.2}, "spin_polarisation_at_fermi_level_percent": 89, "list_of_orders": [{"order": "parallel spins on Cr1 and Cr2 with Ni1 opposed", "energy_meV_per_magnetic_atom": 0}, {"order": "spins opposed in none of the Cr2–Cr2 pairs at 3.53 Å and 1/5 of the Cr1–Cr1 pairs at 7.06 Å", "energy_meV_per_magnetic_atom": 9.7}, {"order": "spins opposed in all of the Cr2–Cr2 pairs at 3.53 Å and none of the Cr1–Cr1 pairs at 7.06 Å", "energy_meV_per_magnetic_atom": 27}]}, "ground_state": {"method": "r²SCAN", "program": "dft", "energy_above_hull_meV_per_atom": 17}, "notes_on_the_results": {"notes": ["By their coarse meshes of k-points, the list's energies can be several meV off.", "This is the lowest state found from 26 collinear starts. The list's distances and energies, per Cr, are from rougher runs with fewer k-points, on the structure relaxed from parallel spins. With the full k-points, and relaxed only where that promised a gain, the best other state whose large spins aren't parallel lies 9.2 meV per Cr higher. The list leaves out further states, from +31 up."]}}